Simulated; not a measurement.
{"material": "amorphous SiO₂/largely crystalline HfO₂ with an oxide layer of 75% V and 25% Be", "family": "dipole layers between amorphous silica and largely crystalline hafnia", "design": {"dopant": "Be", "codopant": "V", "share": 75}, "added_cations_1e14_per_cm2": {"Be": 1.81, "V": 5.44}, "method": "Learned potentials made this structure. NEP89 quenched the two films, and PET-MAD relaxed them, and then, with every mass set to 25 u, melted the middle of the stack at 5000 K, held it at 3200 K for 4.5 ps, cooled it to 1400 K in 9 ps and then to 100 K, and relaxed it. r²SCAN at 500 eV (PAW, Γ point, dipole correction) then relaxed it for up to 12 steps, towards 0.12 eV/Å. Atoms tagged 0 stayed where the potentials put them, and those tagged 2 moved as one body. The undoped stacks' and crystalline oxides' values were calculated beforehand in the DFT code, with the same PAW files. A threshold shift is the vacuum step of a blank, which is the same stack with a layer of HfO₂, less this stack's.", "check_against_measurements": "This method missed its check: for six elements, differences between mean shifts were 0.32 V off, where 0.25 was allowed and predicting no change gives 0.44. That supports a large change's direction, and not its size. The other quantities are unchecked. No measured shift was compared for Be. No measured shift was compared for V.", "limits": "There is no silicon channel, gate metal or fixed charge, and the layer was put at the interface by hand. The potentials have no explicit long-range electrostatics. PET-MAD's energies favour large dipoles more than r²SCAN's do, so it probably exaggerates differences between layers. The slab's free faces can set its gap. The melt's height is fixed by an assumed volume for each oxide, which the added thickness mostly repeats.", "note": "This is one small glass. Its step scatters from glass to glass by 0.6 to 1.2 V, depending on the layer, so only the mean of many is a prediction. A state's shares are as the DFT code divides it among the atoms, and another division would give other shares.", "zero_of_the_shifts": "The blank only adds HfO₂ to HfO₂, which should shift nothing, yet its vacuum step lies 0.26 ± 0.05 V from that of the stack with no layer, for an unknown cause. So the zero of these shifts is unsure by about that much, and those from the blank were mostly more negative than the measured ones.", "threshold_shift_of_all_cells_V": {"mean": 0.0, "standard_error": 0.072, "cells": 127, "mean_from_the_stack_with_no_layer": 0.265}, "r2SCAN": {"vacuum_step_hafnia_less_silica_eV": -1.298, "slab_gap_eV": 2.019, "highest_filled_state_shares": {"Si": 0.0, "O": 0.93, "Hf": 0.04, "V": 0.01, "Be": 0.02}, "lowest_empty_state_shares": {"Si": 0.0, "O": 0.22, "Hf": 0.03, "V": 0.75, "Be": 0.0}, "threshold_shift_V": -0.723, "largest_force_left_eV_per_angstrom": 0.099, "dopants": {"Be": {"effective_coordination_number": 2.81, "oxygen_bond_angstrom": 1.533, "share_of_its_oxygens_on_Si": 0.25, "share_of_its_oxygens_on_Hf": 0.25}, "V": {"effective_coordination_number": 4.1, "oxygen_bond_angstrom": 1.731, "share_of_its_oxygens_on_Si": 0.2, "share_of_its_oxygens_on_Hf": 0.6}}, "Si_O_Si_bridges": 45, "oxygens_on_one_Si": 6, "O_O_bonds": 0}, "structure_from_the_learned_potentials": {"cell_angstrom": [10.5, 10.5, 29.0], "elements": "Si O O Si O O Si O O O O O O O O O O O Si Si O Si O O O O Si Si O O Si O O Si Si O Si O Si Si O O O O Si Si O O O O O O O Si Si O O O Si Si Si O O Si O O O Si O O O Si O Hf Hf O Hf O O O Hf O O Hf O O O O O O Hf Hf Hf O O O O Hf O Hf Hf O O Hf Hf O O Hf O Hf Hf O Hf O Hf O Hf O O O O O Hf O O Hf O O O Hf O O O O O O O O O O O Hf O Hf O V O V V O O O O Be V O V V O O Be O O O O O O O O", "tags": "1101100101110010011011110110010001000101000001111001001000110110100010101112221221122122211212112222111212211222211211112211221211212112212211121111111111111111111111111", "positions_angstrom": [[4.211, 9.737, 11.241], [3.484, 6.749, 9.543], [6.627, 9.704, 5.206], [8.765, 2.619, 11.694], [10.341, 5.543, 10.665], [6.718, 4.893, 7.4], [4.509, 2.993, 8.113], [5.868, 2.984, 9.021], [7.6, 8.615, 7.498], [1.147, 2.595, 14.238], [8.147, 6.585, 11.614], [6.677, 7.899, 9.966], [5.556, 5.339, 5.063], [1.045, 4.351, 5.724], [4.133, 9.756, 9.634], [8.348, 3.036, 8.063], [1.243, 9.675, 5.337], [7.792, 4.87, 9.737], [3.89, 6.693, 11.103], [0.204, 8.68, 6.113], [0.027, 7.066, 15.27], [7.024, 0.313, 11.143], [3.035, 0.122, 11.852], [7.001, 4.882, 15.43], [4.457, 6.346, 7.182], [8.043, 9.986, 12.134], [6.651, 7.125, 11.408], [7.862, 9.688, 6.283], [9.864, 2.401, 6.026], [9.809, 2.695, 10.436], [4.021, 10.445, 8.223], [7.293, 3.114, 5.615], [2.915, 6.08, 5.09], [0.391, 2.143, 9.335], [3.371, 5.82, 8.245], [4.822, 3.277, 6.534], [7.117, 3.914, 8.644], [7.08, 10.393, 9.573], [1.555, 5.878, 5.979], [8.772, 5.262, 10.964], [3.652, 4.265, 8.662], [3.831, 10.454, 5.102], [1.917, 5.953, 7.56], [3.85, 1.557, 8.312], [6.113, 4.17, 6.061], [1.563, 0.305, 11.266], [8.868, 8.306, 14.082], [2.766, 5.808, 11.833], [5.554, 10.482, 11.716], [1.891, 1.73, 5.955], [5.171, 9.845, 7.241], [1.581, 1.668, 10.356], [8.015, 0.734, 6.771], [0.844, 2.901, 6.46], [7.576, 9.031, 13.374], [9.223, 9.119, 5.605], [2.683, 10.059, 7.387], [0.941, 3.118, 8.073], [10.458, 9.675, 9.09], [7.602, 8.914, 9.108], [2.395, 0.167, 5.9], [5.398, 6.098, 11.318], [6.491, 8.013, 12.755], [8.362, 2.306, 6.592], [1.074, 9.613, 10.266], [4.749, 7.971, 5.183], [0.517, 7.113, 5.722], [4.431, 6.442, 5.568], [9.139, 8.908, 9.627], [0.293, 8.938, 7.72], [10.258, 0.764, 8.725], [5.069, 9.499, 5.642], [9.175, 3.511, 16.514], [9.271, 0.22, 18.417], [6.468, 5.568, 19.778], [3.687, 9.131, 22.118], [4.804, 7.382, 22.407], [6.169, 0.379, 23.879], [4.534, 2.429, 18.482], [3.685, 5.636, 22.118], [4.802, 0.381, 22.404], [6.759, 2.103, 15.133], [6.851, 3.328, 17.698], [7.468, 9.125, 23.507], [3.687, 2.133, 22.116], [3.003, 9.248, 18.289], [8.937, 5.628, 22.118], [6.213, 2.125, 21.92], [8.612, 0.375, 23.929], [8.048, 9.412, 19.178], [6.188, 8.918, 19.751], [2.219, 9.129, 23.511], [1.176, 2.224, 19.818], [3.363, 3.883, 23.93], [5.475, 8.272, 18.032], [10.397, 2.042, 18.151], [8.612, 3.874, 23.928], [4.802, 3.884, 22.404], [8.617, 7.377, 23.935], [7.464, 2.124, 23.505], [3.479, 0.707, 17.827], [1.354, 4.59, 16.04], [4.911, 5.371, 18.4], [2.216, 2.132, 23.506], [1.165, 5.74, 19.844], [0.92, 3.882, 23.88], [8.939, 9.125, 22.118], [1.449, 9.277, 19.752], [0.211, 6.229, 17.969], [10.056, 7.377, 22.41], [10.052, 3.876, 22.405], [0.968, 9.12, 21.927], [7.467, 5.626, 23.507], [8.196, 5.537, 18.521], [3.794, 7.287, 18.374], [3.368, 7.384, 23.937], [0.974, 2.558, 16.391], [10.304, 7.27, 20.304], [7.448, 7.288, 20.091], [2.469, 3.912, 20.307], [6.215, 9.123, 21.923], [6.175, 7.377, 23.881], [6.184, 2.22, 19.76], [5.382, 0.343, 20.125], [6.17, 3.88, 23.879], [2.216, 5.632, 23.51], [2.322, 7.412, 19.879], [0.963, 2.125, 21.922], [7.461, 3.844, 20.227], [8.79, 3.585, 18.675], [6.214, 5.627, 21.922], [10.329, 3.951, 20.085], [0.965, 5.626, 21.925], [10.417, 0.441, 20.242], [2.294, 1.068, 16.354], [3.363, 0.383, 23.929], [8.936, 2.124, 22.115], [10.265, 0.9, 15.456], [0.925, 7.376, 23.886], [0.921, 0.381, 23.88], [0.599, 7.538, 12.561], [8.957, 7.475, 18.682], [4.908, 7.303, 20.29], [10.053, 0.376, 22.405], [6.787, 9.869, 14.514], [0.982, 5.956, 12.028], [7.42, 1.867, 11.218], [6.65, 0.518, 15.824], [0.112, 1.361, 13.887], [0.66, 0.259, 12.62], [0.078, 9.14, 18.334], [7.995, 0.386, 16.781], [8.478, 7.944, 16.866], [10.274, 7.614, 13.804], [7.451, 3.512, 16.079], [2.416, 0.657, 19.674], [1.115, 6.211, 16.448], [3.65, 4.018, 18.949], [0.562, 5.013, 13.216], [8.045, 1.65, 19.228], [9.101, 7.756, 15.588], [3.976, 8.208, 11.679], [2.237, 2.873, 18.097], [8.503, 4.139, 12.091], [2.588, 5.366, 18.386], [9.176, 1.958, 13.112], [2.549, 7.063, 16.546], [4.976, 3.919, 20.322], [5.236, 0.385, 16.755]]}, "structure_after_r2SCAN": {"cell_angstrom": [10.5, 10.5, 29.0], "elements": "Si O O Si O O Si O O O O O O O O O O O Si Si O Si O O O O Si Si O O Si O O Si Si O Si O Si Si O O O O Si Si O O O O O O O Si Si O O O Si Si Si O O Si O O O Si O O O Si O Hf Hf O Hf O O O Hf O O Hf O O O O O O Hf Hf Hf O O O O Hf O Hf Hf O O Hf Hf O O Hf O Hf Hf O Hf O Hf O Hf O O O O O Hf O O Hf O O O Hf O O O O O O O O O O O Hf O Hf O V O V V O O O O Be V O V V O O Be O O O O O O O O", "tags": "1101100101110010011011110110010001000101000001111001001000110110100010101112221221122122211212112222111212211222211211112211221211212112212211121111111111111111111111111", "positions_angstrom": [[4.219, 9.778, 11.228], [3.503, 6.742, 9.552], [6.627, 9.704, 5.206], [8.776, 2.692, 11.676], [10.329, 5.617, 10.632], [6.718, 4.893, 7.4], [4.509, 2.993, 8.113], [5.866, 2.988, 9.02], [7.6, 8.615, 7.498], [1.21, 2.801, 14.127], [8.144, 6.652, 11.591], [6.664, 7.988, 9.986], [5.556, 5.339, 5.063], [1.045, 4.351, 5.724], [4.117, 9.749, 9.625], [8.348, 3.036, 8.063], [1.243, 9.675, 5.337], [7.779, 4.892, 9.727], [3.897, 6.732, 11.121], [0.204, 8.68, 6.113], [0.094, 7.345, 15.182], [7.023, 0.415, 11.063], [3.053, 0.168, 11.849], [7.077, 5.249, 15.211], [4.457, 6.346, 7.182], [8.059, 10.095, 12.026], [6.653, 7.216, 11.43], [7.862, 9.688, 6.283], [9.864, 2.401, 6.026], [9.815, 2.745, 10.417], [4.021, 10.445, 8.223], [7.293, 3.114, 5.615], [2.915, 6.08, 5.09], [0.394, 2.163, 9.336], [3.371, 5.82, 8.245], [4.822, 3.277, 6.534], [7.117, 3.914, 8.644], [7.093, 10.47, 9.501], [1.555, 5.878, 5.979], [8.76, 5.328, 10.939], [3.652, 4.265, 8.662], [3.831, 10.454, 5.102], [1.917, 5.953, 7.56], [3.85, 1.557, 8.312], [6.113, 4.17, 6.061], [1.577, 0.345, 11.271], [8.918, 8.54, 13.993], [2.748, 5.876, 11.856], [5.561, 10.561, 11.641], [1.891, 1.73, 5.955], [5.171, 9.845, 7.241], [1.583, 1.706, 10.364], [8.015, 0.734, 6.771], [0.844, 2.901, 6.46], [7.592, 9.214, 13.314], [9.223, 9.119, 5.605], [2.683, 10.059, 7.387], [0.941, 3.118, 8.073], [10.469, 9.697, 9.086], [7.604, 8.965, 9.099], [2.395, 0.167, 5.9], [5.413, 6.17, 11.364], [6.525, 8.134, 12.762], [8.362, 2.306, 6.592], [1.082, 9.654, 10.269], [4.749, 7.971, 5.183], [0.517, 7.113, 5.722], [4.431, 6.442, 5.568], [9.138, 8.951, 9.624], [0.293, 8.938, 7.72], [10.27, 0.783, 8.721], [5.069, 9.499, 5.642], [9.193, 3.879, 16.382], [9.295, 0.601, 18.275], [6.477, 5.952, 19.666], [3.666, 9.52, 21.995], [4.784, 7.771, 22.283], [6.149, 0.768, 23.756], [4.536, 2.82, 18.367], [3.665, 6.025, 21.995], [4.782, 0.77, 22.281], [6.809, 2.438, 14.973], [6.861, 3.752, 17.513], [7.447, 9.514, 23.384], [3.666, 2.522, 21.993], [3.003, 9.605, 18.204], [8.917, 6.017, 21.995], [6.193, 2.514, 21.797], [8.592, 0.764, 23.806], [8.048, 9.8, 19.018], [6.2, 9.302, 19.624], [2.199, 9.518, 23.388], [1.181, 2.609, 19.701], [3.342, 4.272, 23.807], [5.473, 8.66, 17.915], [10.431, 2.408, 18.014], [8.591, 4.263, 23.805], [4.781, 4.273, 22.281], [8.596, 7.766, 23.812], [7.444, 2.513, 23.382], [3.606, 1.007, 17.775], [1.435, 4.919, 15.913], [4.912, 5.739, 18.291], [2.196, 2.52, 23.383], [1.152, 6.132, 19.735], [0.9, 4.271, 23.757], [8.918, 9.514, 21.994], [1.443, 9.664, 19.646], [0.209, 6.569, 17.854], [10.036, 7.766, 22.287], [10.032, 4.265, 22.282], [0.947, 9.509, 21.804], [7.447, 6.015, 23.384], [8.193, 5.919, 18.424], [3.798, 7.666, 18.283], [3.348, 7.773, 23.814], [1.076, 2.892, 16.301], [10.295, 7.658, 20.182], [7.445, 7.683, 19.978], [2.49, 4.308, 20.223], [6.195, 9.512, 21.8], [6.154, 7.766, 23.757], [6.197, 2.609, 19.63], [5.365, 0.726, 19.946], [6.15, 4.269, 23.755], [2.196, 6.021, 23.387], [2.311, 7.797, 19.784], [0.943, 2.514, 21.799], [7.462, 4.215, 20.084], [8.798, 3.974, 18.517], [6.194, 6.016, 21.799], [10.332, 4.329, 19.953], [0.944, 6.014, 21.801], [10.415, 0.831, 20.113], [2.427, 1.453, 16.325], [3.342, 0.772, 23.806], [8.916, 2.513, 21.991], [10.382, 1.157, 15.468], [0.905, 7.765, 23.762], [0.901, 0.77, 23.757], [0.614, 7.671, 12.458], [8.954, 7.857, 18.561], [4.904, 7.696, 20.169], [10.032, 0.765, 22.282], [6.821, 10.133, 14.404], [0.96, 6.062, 11.991], [7.418, 1.967, 11.185], [6.702, 0.856, 15.663], [0.195, 1.525, 13.87], [0.705, 0.348, 12.647], [0.092, 9.514, 18.214], [8.049, 0.73, 16.611], [8.496, 8.266, 16.732], [10.316, 7.848, 13.71], [7.486, 3.883, 15.902], [2.432, 1.047, 19.563], [1.181, 6.522, 16.375], [3.644, 4.41, 18.849], [0.477, 5.174, 13.198], [8.041, 2.039, 19.043], [9.168, 8.027, 15.488], [3.983, 8.256, 11.683], [2.217, 3.344, 18.021], [8.516, 4.211, 12.076], [2.577, 5.774, 18.28], [9.221, 2.035, 13.087], [2.579, 7.43, 16.447], [4.979, 4.305, 20.2], [5.324, 0.74, 16.647]]}, "run_times": ["melt and quench of 2 cells with the learned potential PET-MAD, 64 runs (169 atoms): 3,076 to 5,686 s each on 4 vCPUs (AMD EPYC, Intel Xeon).", "r²SCAN relaxation, 127 runs (169 atoms): 107 to 1,197 s each on 16 vCPUs (AMD EPYC, Intel Xeon).", "HSE06 single point, 4 runs (169 atoms): 589 to 665 s each on 16 vCPUs (AMD EPYC)."]}